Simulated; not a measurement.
{"formula": "Gd2AlGe6", "space_group": "C2/m", "property": "orbital make-up of the electronic states", "method": {"name": "r²SCAN, with Löwdin's projections of the states", "program": "our DFT code", "known_error": "In our tests on 61 crystals, our DFT code and VASP agreed within 0.05 eV on a centre and 1 point on a share nine times in ten, but another choice of orbitals often changes a share by 10 to 60% of itself, and typically moves a centre by 0.1 eV, or by 0.3 for an early metal's d and 0.7 for a metal's p."}, "notes": ["Our DFT code projects the states on free atoms' orbitals, made orthogonal by Löwdin's method, and our own script averages over energy, so counts and shares are approximate.", "A shell's centre is the mean energy of the middle 80% of its filled states, over all its element's atoms, and its marks are the means around their 10% and 90% points. Its count includes its share of the bonds, so a formally empty shell has one too.", "r²SCAN puts Gd's filled 4f states about 3 eV too high, and its empty ones too low.", "Energies are from the Fermi level, and states are counted down to −12 eV, or −17 for Gd 5d, Al 3p, Ge 4s and Ge 4p. A shell may have gaps between its marks, so its centre is a mean and needn't be a level. Weight in a distant band can pull a mark far out, and the centre too.", "Densities of states are of both spins, and are converged to about 5%, except beside narrow peaks and in dips. Those at the Fermi level are averaged over about 0.1 eV, so beside a steep edge they take in its tail.", "The rest of the states lies in shells that aren't named, such as most elements' outer s, or in no orbital, as between the atoms. Most metals' empty p shells aren't projected on, so their neighbours' counts and shares take in part of that weight.", "The d shell of Gd is wide enough to take in part of the neighbours' states, so its weight in the filled states and at the Fermi level can be too high.", "These states are calculated without spin–orbit coupling, which would split Gd 4f.", "The remaining notes are on the crystal's structure and ground state.", "r²SCAN can choose the wrong magnetic order in a metal."], "values": {"filled_shells": {"Gd 5d": {"electrons_per_atom": 2.2, "centre_eV": -3.03, "lower_mark_eV": -8.8, "upper_mark_eV": -0.6}, "Gd 4f": {"electrons_per_atom": 7.1, "centre_eV": -5.71, "lower_mark_eV": -5.8, "upper_mark_eV": -5.6}, "Al 3p": {"electrons_per_atom": 2.0, "centre_eV": -5.24, "lower_mark_eV": -10.8, "upper_mark_eV": -1.8}, "Ge 4s": {"electrons_per_atom": 1.3, "centre_eV": -8.98, "lower_mark_eV": -11.9, "upper_mark_eV": -4.0}, "Ge 4p": {"electrons_per_atom": 2.7, "centre_eV": -3.62, "lower_mark_eV": -8.6, "upper_mark_eV": -1.2}}, "states_at_the_fermi_level_per_eV_per_atom": 0.25, "mean_states_per_eV_per_atom_in_ranges_from_the_fermi_level": {"−1.5 to 0 eV": 0.27, "−0.3 to 0 eV": 0.31, "0 to 0.3 eV": 0.24, "0 to 1.5 eV": 1.19}, "shares_at_the_fermi_level_percent": {"Ge 4p": 41, "Gd 5d": 34, "Ge 4s": 11, "Gd 4f": 5, "Al 3p": 3, "the rest": 6}, "states_at_the_fermi_level_per_eV_per_atom_of_its_element": {"Gd 5d": 0.38, "Gd 4f": 0.061, "Al 3p": 0.064, "Ge 4s": 0.042, "Ge 4p": 0.16}}, "structure": {"cell": {"a": 8.307, "b": 8.594, "c": 10.537, "beta": 101.85}, "sites": [["Gd", "8j", 0.0883, 0.2473, 0.3377], ["Al", "4i", 0.1981, 0, 0.8012], ["Ge", "4i", 0.0703, 0, 0.1163], ["Ge", "4i", 0.1471, 0, 0.5597], ["Ge", "4i", 0.3643, 0, 0.4145], ["Ge", "4i", 0.4912, 0, 0.1168], ["Ge", "8j", 0.2185, 0.2869, 0.8836]], "relaxed_in": "r²SCAN", "starting_structure": "a calculated one from the Materials Project"}, "ground_state": {"method": "r²SCAN", "program": "our DFT code", "energy_above_hull_meV_per_atom": 30, "magnetic_order": "antiferromagnetic"}, "notes_on_the_results": {"notes": ["Within 1.5 eV of the Fermi level the density of states, per eV and atom and averaged over about 0.1 eV, is highest (4.45) at +1.40 eV. Within 1.5 eV of the Fermi level it is lowest (0.20) at −0.70 eV."]}, "run_times": {"this_property": ["Our DFT code, r²SCAN single point with density of states (36 atoms, 80 k-points, 448-point k-mesh for the density of states, spin-polarised): 7.7 min on 16 vCPUs (AMD EPYC)."]}}